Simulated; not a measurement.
{"formula": "LaCu7O12", "space_group": "Im-3", "property": "effective masses", "method": {"name": "r²SCAN without spin–orbit coupling or phonons, as the bare bands' conductivity masses, averaged over each edge's carriers at 300 K", "program": "The DFT code and BoltzTraP2 26.3.1", "known_error": "We have no test on magnets, whose masses depend strongly on the functional."}, "notes": ["The distance to the next band is the least at one k-point, among the states within 0.1 eV of the edge.", "The moments are held in their order, which a real crystal may have lost at 300 K. Another order, even of nearly the same energy, can halve or double a heavy mass.", "The remaining notes are on the crystal's structure and ground state.", "r²SCAN can choose the wrong magnetic order, or give one to a crystal that really has none."], "caution": "Some of these results are doubtful; see the notes after them.", "structure": {"cell": {"a": 7.291}, "sites": [["La", "2a", 0, 0, 0], ["Cu", "6b", 0, 0.5, 0.5], ["Cu", "8c", 0.25, 0.25, 0.25], ["O", "24g", 0, 0.1723, 0.3132]], "relaxed_in": "r²SCAN", "starting_structure": "a calculated one from the Alexandria database"}, "values": {"electron_mass_mₑ": 1.6, "electron_density_of_states_mass_mₑ": 9.0, "effective_density_of_conduction_states_at_300_K_per_cm3": 6.8e+20, "distance_to_the_next_conduction_band_of_its_spin_eV": 0.0, "hole_mass_mₑ": 1.2, "hole_density_of_states_mass_mₑ": 2.8, "effective_density_of_valence_states_at_300_K_per_cm3": 1.2e+20, "distance_to_the_next_valence_band_of_its_spin_eV": 0.0}, "ground_state": {"method": "r²SCAN", "program": "dft", "energy_above_hull_meV_per_atom": 4, "magnetic_order": "antiferromagnetic"}, "notes_on_the_results": {"notes": ["Three bands of one spin meet at the valence top.", "The gap of these bands, 0.38 eV, is well under HSE06's, 1.78, but HSE06 can overstate the gaps of such compounds, so either may be the nearer.", "The real crystal may be a metal, without these band edges.", "The magnetic cell is twice as large as the crystal's primitive cell. That folds the bands, so the next band can be the same one, brought from another wavevector.", "The remaining notes are on the crystal's structure and ground state.", "Without a U, the gap in r²SCAN of a compound with moments on an open d shell can be several times too narrow."]}, "run_times": {"this_property": ["r²SCAN single point with band energies, 11 runs (40 atoms, 5×5×5 k-mesh, spin-polarised): from 34 s (bands at 1 k-point) to 3.5 min (bands at 160 k-points) on 16 vCPUs, summing to 18 min.", "BoltzTraP2, band interpolation and Boltzmann transport (40 atoms, 24 bands, 560 irreducible k-points): 11 s on 4 vCPUs (Intel Xeon).", "Together these used 4.9 vCPU-hours."]}}